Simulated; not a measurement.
{"formula": "Mg8CoAg2", "space_group": "Immm", "property": "Bader charges", "method": {"name": "r²SCAN, with Bader's analysis of the density", "program": "our DFT code", "known_error": "In our tests on over 100 crystals, our DFT code's and VASP's mean charges of an element differed by 0.01 e in the median, and by about 0.3 e at most, in perchlorates, where our DFT code's match a calculation with all the electrons."}, "notes": ["Sites are numbered by element in the order of the structure's list, and are given only where an element's atoms differ by 0.05 e or more.", "A Bader charge is not an oxidation state: in a salt it's usually smaller, and in an alloy it also counts how the atoms share the space.", "Our own script averages the atoms' charges, and gives any maximum of the density on a bond between two like atoms of a non-metal or metalloid to those atoms.", "Electrons between the atoms, as in an electride, count as an atom's unless the density has a maximum there.", "The remaining notes are on the crystal's structure and ground state.", "r²SCAN puts the magnetic metals Cr, Fe and Co too low in energy beside many of their compounds, so one that has been made can seem unstable, most of all where that element is among its competing phases.", "r²SCAN can give a metal moments that are too large, or that the real one lacks, and can choose the wrong order."], "values": {"mean_charges_e": {"Mg": 1.35, "Co": -4.15, "Ag": -3.33}, "charges_of_unlike_sites_e": {"Mg1": 1.18, "Mg2": 1.41, "Mg3": 1.41}, "mean_basin_volumes_Å3": {"Mg": 8.4, "Co": 51.7, "Ag": 47.5}}, "structure": {"cell": {"a": 4.622, "b": 7.678, "c": 12.066}, "sites": [["Mg", "4g", 0, 0.3128, 0], ["Mg", "4i", 0, 0, 0.1357], ["Mg", "8l", 0, 0.2182, 0.3488], ["Co", "2b", 0, 0.5, 0.5], ["Ag", "4j", 0.5, 0, 0.2975]], "relaxed_in": "r²SCAN", "starting_structure": "a calculated one from the Alexandria database"}, "ground_state": {"method": "r²SCAN", "program": "our DFT code", "energy_above_hull_meV_per_atom": 86, "magnetic_order": "antiferromagnetic"}, "run_times": {"this_property": ["Our DFT code, r²SCAN single point with Bader charges (22 atoms, 240 k-points, spin-polarised): 2.1 min on 16 vCPUs (AMD EPYC)."]}}